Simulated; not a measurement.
{"formula": "BaLa2O4", "space_group": "Pnma", "property": "point defect", "of": {"defect": "O vacancy", "site": ["O", "4c", 0.4915, 0.25, 0.2837]}, "method": {"name": "HSE06 supercell at one k-point, with the atoms held where r²SCAN left them after a search in PBEsol, and corrected for its size", "program": "VASP 6.6.1, with our DFT code for the band gap and the permittivities, and pydefect 0.10.1 for the correction", "known_error": "Seven anion vacancies' levels were 0.5 eV from measured ones on average."}, "notes": ["The remaining notes are on the crystal's structure and ground state.", "The gap in r²SCAN is typically 20 to 30% too narrow, by our tests."], "caution": "Some of these results are doubtful; see the notes after them.", "structure": {"cell": {"a": 10.715, "b": 3.703, "c": 12.652}, "sites": [["Ba", "4c", 0.2508, 0.25, 0.1456], ["La", "4c", 0.0733, 0.25, 0.8851], ["La", "4c", 0.0844, 0.25, 0.3886], ["O", "4c", 0.0684, 0.25, 0.5778], ["O", "4c", 0.2852, 0.25, 0.8219], ["O", "4c", 0.3726, 0.25, 0.5164], ["O", "4c", 0.4915, 0.25, 0.2837]], "relaxed_in": "r²SCAN", "starting_structure": "a calculated one from the Materials Project"}, "values": {"host_band_gap_eV": 4.55, "stable_charges": [2, 1, 0], "further_charges_may_be_stable": true, "transition_levels": [{"charges": "+2/+1", "above_valence_band_eV": 3.08, "below_conduction_band_eV": 1.47}, {"charges": "+1/0", "above_valence_band_eV": 4.28, "below_conduction_band_eV": 0.27}]}, "ground_state": {"method": "r²SCAN", "program": "our DFT code", "energy_above_hull_meV_per_atom": 0, "magnetic_order": "none"}, "notes_on_the_results": {"notes": ["Charges from +2 to 0 were calculated, in a supercell of 84 atoms whose images lie 10.7 Å apart. There, at one mean-value k-point, away from Γ, VASP relaxed eight defect structures with PBEsol, and then, with r²SCAN, the best at each charge that the defect held. A relaxation stops, often at its first step in the second functional, once it is predicted to gain under 4 meV more in the first or 8 meV in the second, and that gain is counted. One that runs out of steps may have up to 50 meV left. The size correction (after Kumagai and Oba) uses a static permittivity of 24 to 32 by axis. Of three sites it is on the one that is lowest at a charge of +2, by 0.05 and 0.50 eV in PBEsol. Its other charges were started only there, and on another site its levels may differ. Of the four sites that O has, only three were calculated.", "VASP then ran HSE06 on three of the defect's structures and on the perfect cell, with the atoms held. Those are the states that were stable in r²SCAN or might become so, and the hybrid hasn't tested any other charge. The valence-band top is the perfect cell's highest level, moved by r²SCAN's step from its k-point to the true top, and the gap of 4.5 eV is HSE06's by our DFT code.", "As the Fermi level rises through the gap, the defect's charge goes from +2 to +1, then 0. (+2/+1) lies 3.08 eV above the valence-band top and 1.47 eV below the conduction-band bottom. (+1/0) lies 4.28 eV above the valence-band top and 0.27 eV below the conduction-band bottom. No negative state was found to be stable in the gap.", "Counting from the valence-band top, the study from r²SCAN's energies, in the same gap, has (+2/+1) at 3.09 eV; (+1/0) at 4.31 eV.", "At a charge of +2, its 3 nearest La (at first 2.36 to 2.40 Å away) move by 0.1 to 0.3 Å outwards. At a charge of +1, with one unpaired electron and 81% of the atoms' spin on three La and two Ba, its 3 nearest La (at first 2.36 to 2.40 Å away) move about 0.1 Å outwards. At a charge of 0, its 3 nearest La (at first 2.36 to 2.40 Å away) move about 0.05 Å outwards.", "Much of the conduction-band bottom lies on La, whose 4f levels r²SCAN misplaces, so the defect's levels are less sure than usual. No run was made at a negative charge, since the search stops where PBEsol shows no level of the defect's own for more electrons, so such a state isn't ruled out.", "HSE06 often makes so wide a gap too narrow, by a few tenths of an eV or, in the widest, by over 2 eV, so levels may lie further from one edge or both than is given, and one just inside the true gap may be missed.", "The remaining notes are on the crystal's structure and ground state.", "Learned potentials relaxed some other structures of this formula and put them higher, and DFT didn't calculate them, so one may still be lower."]}, "run_times": {"this_property": ["Our DFT code, r²SCAN single point (28 atoms, 20 k-points): 31 s on 4 vCPUs (AMD EPYC).", "Our DFT code, HSE06 single point with band energies (28 atoms, 12 k-points, bands at 2 k-points): 4.3 min on 16 vCPUs (AMD EPYC).", "Our DFT code, r²SCAN single point with band energies (28 atoms, 48 k-points, bands at 4 k-points): 13 s on 16 vCPUs (AMD EPYC).", "Our DFT code, r²SCAN DFPT Γ-point phonons, permittivity and Born charges with their ground state (28 atoms, 20 k-points, further k-points of its own for the field's response): 88 s on 16 vCPUs (AMD EPYC).", "pydefect, finite-size charge corrections, 10 runs: 2 to 3 s each on 4 vCPUs, summing to 24 s.", "Its runs, timed or not, include those on the perfect crystal, and the semilocal search for the defect's structures."]}}